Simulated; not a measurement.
{"formula": "Pd2Au8Sn", "space_group": "C2/m", "property": "plasma frequency and Fermi velocity", "method": {"name": "r²SCAN", "program": "The DFT code and BoltzTraP2 26.3.1", "known_error": "In our tests on 28 metals, its plasma frequencies missed the measured ones by 13% in the median and were mostly too high, most of all in the magnets Fe and FeSn, at 1.7 and 2.6 times the measured."}, "notes": ["BoltzTraP2 interpolated the bands from 6959 irreducible k-points. The sums over the Fermi surface are at 300 K, without spin–orbit coupling. The plasma frequency is Drude's, unscreened. All electrons are taken to have one mean free path λ, which isn't calculated. Correlations that make electrons heavier are left out."], "values": {"plasma_frequency_eV": 6.11, "rms_fermi_velocity_1e5_m_per_s": 8.57, "resistivity_times_mean_free_path_1e-16_ohm_m2": 11.7, "lowest_plasma_frequency_eV": 5.85, "highest_plasma_frequency_eV": 6.3, "resistivity_times_mean_free_path_along_best_axis_1e-16_ohm_m2": 11.2, "resistivity_times_mean_free_path_along_worst_axis_1e-16_ohm_m2": 12.6}, "structure": {"cell": {"a": 14.72, "b": 4.162, "c": 6.541, "beta": 106.49}, "sites": [["Pd", "4i", 0.2727, 0, 0.3628], ["Au", "4i", 0.0957, 0, 0.4571], ["Au", "4i", 0.1835, 0, 0.9099], ["Au", "4i", 0.3591, 0, 0.8069], ["Au", "4i", 0.4515, 0, 0.2767], ["Sn", "2a", 0, 0, 0]], "relaxed_in": "r²SCAN", "starting_structure": "a calculated one from the Alexandria database"}, "ground_state": {"method": "r²SCAN", "program": "dft", "energy_above_hull_meV_per_atom": 87, "magnetic_order": "none"}, "notes_on_the_results": {"notes": ["The plasma frequency is 6.30 eV at 19° from [101], 6.16 along b and 5.85 at 24° from [10−1], with a root mean square of 6.11. On their own k-mesh, these sums have 0.34 states per eV and atom at the Fermi level.", "The resistivity times λ is 11.2 × 10⁻¹⁶ Ω m² at 14° from [101], 11.5 along b and 12.6 at 24° from c, with a harmonic mean of 11.7."]}, "run_times": {"this_property": ["r²SCAN single point with band energies, 17 runs (11 atoms, 240 k-points): from 15 s (bands at 320 k-points) to 50 s (bands at 994 k-points) on 16 vCPUs, summing to 8.2 min.", "BoltzTraP2, band interpolation and Boltzmann transport, 4 runs (11 atoms, 5 bands): from 8 s (121 irreducible k-points) to 40 s (2,471 irreducible k-points) on 4 vCPUs (Intel Xeon), summing to 72 s.", "BoltzTraP2, band interpolation and Boltzmann transport (11 atoms, 5 bands, 6,959 irreducible k-points): 2.2 min on 32 vCPUs (Intel Xeon).", "Together these used 3.5 vCPU-hours."]}}